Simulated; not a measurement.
{"formula": "Ca2Fe6P5", "space_group": "I4/mmm", "property": "orbital make-up of the electronic states", "method": {"name": "r²SCAN, with Löwdin's projections of the states", "program": "our DFT code", "known_error": "In our tests on 61 crystals, our DFT code and VASP agreed within 0.05 eV on a centre and 1 point on a share nine times in ten, but another choice of orbitals often changes a share by 10 to 60% of itself, and typically moves a centre by 0.1 eV, or by 0.3 for an early metal's d and 0.7 for a metal's p."}, "notes": ["Our DFT code projects the states on free atoms' orbitals, made orthogonal by Löwdin's method, and our own script averages over energy, so counts and shares are approximate.", "A shell's centre is the mean energy of the middle 80% of its filled states, over all its element's atoms, and its marks are the means around their 10% and 90% points. Its count includes its share of the bonds, so a formally empty shell has one too.", "Energies are from the Fermi level, and states are counted down to −12 eV, or −17 for P 3p. A shell may have gaps between its marks, so its centre is a mean and needn't be a level. Weight in a distant band can pull a mark far out, and the centre too.", "Densities of states are of both spins, and are converged to about 5%, except beside narrow peaks and in dips. Those at the Fermi level are averaged over about 0.1 eV, so beside a steep edge they take in its tail.", "The rest of the states lies in shells that aren't named, such as most elements' outer s, or in no orbital, as between the atoms. Most metals' empty p shells aren't projected on, so their neighbours' counts and shares take in part of that weight.", "The empty d shell of Ca is projected on for the shares, and not for the counts.", "The d shell of Ca is wide enough to take in part of the neighbours' states, so its weight at the Fermi level can be too high.", "The remaining notes are on the crystal's structure and ground state.", "r²SCAN puts the magnetic metals Cr, Fe and Co too low in energy beside many of their compounds, so one that has been made can seem unstable, most of all where that element is among its competing phases.", "In square sheets of Fe in tetrahedra, r²SCAN gives moments that are too large, and often a gap. Real crystals with such sheets are mostly metals, with smaller moments or, as in FeSe and LiFeAs, no magnetic order.", "r²SCAN can give a metal moments that are too large, or that the real one lacks, and can choose the wrong order."], "caution": "The crystal's structure or ground state is in some doubt; see the notes after the results.", "values": {"filled_shells": {"Fe 3d": {"electrons_per_atom": 6.8, "centre_eV": -2.75, "lower_mark_eV": -5.1, "upper_mark_eV": -0.7}, "P 3p": {"electrons_per_atom": 4.1, "centre_eV": -4.32, "lower_mark_eV": -6.4, "upper_mark_eV": -1.4}}, "states_at_the_fermi_level_per_eV_per_atom": 0.35, "mean_states_per_eV_per_atom_in_ranges_from_the_fermi_level": {"−1.5 to 0 eV": 0.73, "−0.3 to 0 eV": 0.52, "0 to 0.3 eV": 0.47, "0 to 1.5 eV": 0.72}, "shares_at_the_fermi_level_percent": {"Fe 3d": 70, "P 3p": 15, "Ca 3d": 4, "the rest": 11}, "states_at_the_fermi_level_per_eV_per_atom_of_its_element": {"Ca 3d": 0.09, "Fe 3d": 0.54, "P 3p": 0.14}}, "structure": {"cell": {"a": 3.776, "c": 28.038}, "sites": [["Ca", "4e", 0, 0, 0.1494], ["Fe", "4d", 0, 0.5, 0.25], ["Fe", "8g", 0, 0.5, 0.0472], ["P", "2a", 0, 0, 0], ["P", "4e", 0, 0, 0.2942], ["P", "4e", 0, 0, 0.4068]], "relaxed_in": "r²SCAN", "starting_structure": "a calculated one from the Open Quantum Materials Database"}, "ground_state": {"method": "r²SCAN", "program": "our DFT code", "energy_above_hull_meV_per_atom": 44, "magnetic_order": "antiferromagnetic"}, "notes_on_the_results": {"notes": ["Within 1.5 eV of the Fermi level the density of states, per eV and atom and averaged over about 0.1 eV, is highest (1.12) at −1.25 eV. It stays above half of that from −2.23 to −0.48 eV, which reaches beyond those 1.5 eV. Within 1.5 eV of the Fermi level it is lowest (0.35) at +0.05 eV.", "The remaining notes are on the crystal's structure and ground state.", "In its magnetic order, a distortion strains the crystal by up to 2.1%, which is averaged out in the structure that is given."]}, "run_times": {"this_property": ["Our DFT code, r²SCAN single point with density of states, 2 runs (26 atoms, 7×7×7 k-mesh, 2,028-point k-mesh for the density of states, spin-polarised): 3.3 to 3.4 min each on 16 vCPUs (AMD EPYC).", "Of these, the runs added for the analysis of the shells (methods run: r²SCAN) used 55 vCPU-minutes.", "Of these, the runs added for the analysis of the Fermi level (methods run: r²SCAN) used 53 vCPU-minutes.", "A calculation may also rest on runs that weren't added for it."]}}